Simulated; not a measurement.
{"formula": "Sr2VN3", "space_group": "C2/c", "property": "quasiparticle band gap", "method": {"name": "G₀W₀ from r²SCAN with the DFT code's correction for the incomplete basis, without phonons or spin–orbit coupling, but for the values that name the coupling", "program": "The DFT code, with the basis correction from", "known_error": "In our tests on 28 compounds of Ti, V or Cr, G₀W₀ from r²SCAN with the basis correction and the self-energy's diagonal alone missed 9 measured band gaps by 0.3 eV on average (by 6% in the median) and by 0.9 at worst, and was too wide in 7 and too narrow in 2. It lay from 0.27 eV below to 2.61 eV above the 19 measured optical gaps, which excitons can lower, and differed from them by 32% in the median. Spin–orbit coupling was included in 24 of those tests."}, "notes": ["For the gap with spin–orbit coupling, each band edge is moved as the coupling moves it in r²SCAN.", "Coordinates of k are in the reciprocal axes of the conventional cell."], "caution": "Some of these results are doubtful; see the notes after them.", "values": {"band_gap_eV": 2.54, "gap_type": "direct, or nearly so", "valence_top_at": "Γ", "conduction_bottom_at": "Γ", "least_direct_gap_eV": 2.54, "numerical_error_eV": 0.25, "quasiparticle_weight_at_valence_top": 0.74, "quasiparticle_weight_at_conduction_bottom": 0.74, "gap_between_the_same_states_in_r²SCAN_eV": 1.89, "gap_between_the_same_states_with_bare_exchange_eV": 10.4, "band_gap_with_spin_orbit_eV": 2.54, "least_direct_gap_with_spin_orbit_eV": 2.54}, "structure": {"cell": {"a": 5.703, "b": 10.987, "c": 12.296, "beta": 90.75}, "sites": [["Sr", "8f", 0.2456, 0.1109, 0.4228], ["Sr", "8f", 0.2464, 0.1973, 0.8539], ["V", "8f", 0.2449, 0.4978, 0.3359], ["N", "4e", 0, 0.0237, 0.25], ["N", "4e", 0, 0.5516, 0.25], ["N", "8f", 0.2239, 0.3399, 0.3666], ["N", "8f", 0.2394, 0.0894, 0.0467]], "relaxed_in": "r²SCAN", "starting_structure": "a calculated one from the Materials Project"}, "ground_state": {"method": "r²SCAN", "program": "dft", "energy_above_hull_meV_per_atom": 0, "band_gap_eV": 1.87, "magnetic_order": "none"}, "notes_on_the_results": {"notes": ["Other k-points, in another valley or along a flat band, lie so near an edge in energy that whether the gap is direct is too close to tell. Taken at face value, the valence band is 0.05 eV lower at the zone-boundary point k = (0, 1, 0) than at Γ.", "On 20 k-points, with the screening and the empty bands cut off at 100 eV, G₀W₀'s gap is an unconverged 2.81 eV between the final edge states. Extrapolating the mesh, from 9 and 20 points, changes that by −0.01 eV. The DFT code's own correction for the incomplete basis, taken from two further runs on that finer mesh, one without it and one with it and with the program's own choice of bands and screening cutoff, changes it by −0.26 eV. The numerical error is about ±0.25 eV, mostly from the basis. The basis's share of that error isn't measured for this crystal, but is taken as 40% of the correction, and at least 0.25 eV.", "The compact d levels of V converge very slowly with the basis in GW, so where they form a band edge, the gap rests on the DFT code's correction for that basis, and may be off by a few tenths of an eV. Its accuracy isn't established for V, where the error may be larger.", "Spin–orbit coupling changes r²SCAN's gap by under 0.02 eV.", "As is usual, this G₀W₀ takes only the self-energy's diagonal, and linearises the quasiparticle equation. The weights Z are from the runs without the basis correction.", "The DFT code gives the quasiparticle levels and their correction for the basis, and our own scripts extrapolate them in k-points and interpolate them onto a denser mesh of k-points."]}, "run_times": {"this_property": ["G₀W₀@r²SCAN quasiparticle energies with their ground state, 2 runs (24 atoms, 971 bands, 100 eV screening cutoff): 15 s (9 k-points) and 34 s (20 k-points) on 16 vCPUs.", "r²SCAN single point with band energies, 2 runs (24 atoms, 30 k-points): 17 s (bands at 3 k-points) and 21 s (bands at 9 k-points) on 4 vCPUs (Intel Xeon 6975P-C).", "G₀W₀@r²SCAN quasiparticle energies without the basis correction, with their ground state (24 atoms, 20 k-points, 971 bands, 100 eV screening cutoff): 85 s on 4 vCPUs (Intel Xeon).", "G₀W₀@r²SCAN quasiparticle energies with the basis correction, with their ground state (24 atoms, 20 k-points, 589 bands, 101 eV screening cutoff): 84 s on 4 vCPUs (Intel Xeon).", "r²SCAN+SOC single point with band energies (24 atoms, 30 k-points, with a search for the band edges over many further k-points): 40 s on 16 vCPUs (AMD EPYC).", "Together these used 38 vCPU-minutes."]}}